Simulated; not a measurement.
{"material": "amorphous SiO₂/largely crystalline HfO₂ with an oxide layer of 75% In and 25% Mg", "family": "dipole layers between amorphous silica and largely crystalline hafnia", "design": {"dopant": "Mg", "codopant": "In", "share": 75}, "added_cations_1e14_per_cm2": {"In": 5.44, "Mg": 1.81}, "method": "Learned potentials made this structure. NEP89 quenched the two films, and PET-MAD relaxed them, and then, with every mass set to 25 u, melted the middle of the stack at 5000 K, held it at 3200 K for 4.5 ps, cooled it to 1400 K in 9 ps and then to 100 K, and relaxed it. r²SCAN at 500 eV (PAW, Γ point, dipole correction) then relaxed it for up to 12 steps, towards 0.12 eV/Å. Atoms tagged 0 stayed where the potentials put them, and those tagged 2 moved as one body. The undoped stacks' and crystalline oxides' values were calculated beforehand in the DFT code, with the same PAW files. A threshold shift is the vacuum step of a blank, which is the same stack with a layer of HfO₂, less this stack's.", "check_against_measurements": "This method missed its check: for six elements, differences between mean shifts were 0.32 V off, where 0.25 was allowed and predicting no change gives 0.44. That supports a large change's direction, and not its size. The other quantities are unchecked. No measured shift was compared for In.", "limits": "There is no silicon channel, gate metal or fixed charge, and the layer was put at the interface by hand. The potentials have no explicit long-range electrostatics. PET-MAD's energies favour large dipoles more than r²SCAN's do, so it probably exaggerates differences between layers. The slab's free faces can set its gap. The melt's height is fixed by an assumed volume for each oxide, which the added thickness mostly repeats.", "note": "This is one small glass. Its step scatters from glass to glass by 0.6 to 1.2 V, depending on the layer, so only the mean of many is a prediction. A state's shares are as the DFT code divides it among the atoms, and another division would give other shares.", "zero_of_the_shifts": "The blank only adds HfO₂ to HfO₂, which should shift nothing, yet its vacuum step lies 0.26 ± 0.05 V from that of the stack with no layer, for an unknown cause. So the zero of these shifts is unsure by about that much, and those from the blank were mostly more negative than the measured ones.", "threshold_shift_of_all_cells_V": {"mean": -0.276, "standard_error": 0.065, "cells": 128, "mean_from_the_stack_with_no_layer": -0.012}, "r2SCAN": {"vacuum_step_hafnia_less_silica_eV": -2.117, "slab_gap_eV": 3.015, "highest_filled_state_shares": {"O": 0.95, "Si": 0.03, "Hf": 0.0, "In": 0.01, "Mg": 0.0}, "lowest_empty_state_shares": {"O": 0.49, "Si": 0.0, "Hf": 0.19, "In": 0.31, "Mg": 0.01}, "threshold_shift_V": 1.343, "largest_force_left_eV_per_angstrom": 0.044, "dopants": {"In": {"effective_coordination_number": 4.47, "oxygen_bond_angstrom": 2.103, "share_of_its_oxygens_on_Si": 0.39, "share_of_its_oxygens_on_Hf": 0.61}, "Mg": {"effective_coordination_number": 4.42, "oxygen_bond_angstrom": 2.029, "share_of_its_oxygens_on_Si": 0.25, "share_of_its_oxygens_on_Hf": 0.75}}, "Si_O_Si_bridges": 42, "oxygens_on_one_Si": 12, "O_O_bonds": 0}, "structure_from_the_learned_potentials": {"cell_angstrom": [10.5, 10.5, 29.0], "elements": "O O O O O O Si O O O O Si O Si O O O O O O Si Si O O O Si O O Si Si O O Si O O O Si Si O O O Si O Si O Si O O O O O Si Si Si O O Si Si O Si O Si O Si O O O Si O O O Si O O O Hf O O O Hf Hf Hf O O O Hf Hf O O O O O O O O O O O Hf O O Hf O Hf O Hf O O Hf Hf O O Hf O O Hf Hf Hf O O O O O Hf Hf Hf O O O O O O Hf O O O Hf Hf O O Hf Hf O O In In O Mg O In O O O In O O O O O Mg In In O", "tags": "1000110101101101010001000110101111010011010010111001100011011011001000101211222212112122121222211111122121122121211221122221211112122112111222121111111111111111111", "positions_angstrom": [[1.915, 7.995, 15.468], [0.661, 9.747, 8.338], [6.392, 0.08, 6.073], [7.056, 6.276, 7.963], [9.352, 1.649, 11.925], [6.63, 4.336, 9.893], [3.548, 4.322, 8.584], [1.102, 1.883, 12.94], [1.014, 5.761, 5.715], [1.202, 9.19, 10.689], [4.979, 6.269, 12.025], [2.032, 4.522, 6.014], [2.89, 7.534, 11.482], [7.509, 8.912, 9.84], [0.21, 8.219, 6.22], [8.707, 1.957, 9.541], [8.786, 9.761, 7.062], [3.613, 5.469, 9.76], [6.623, 9.384, 8.487], [3.448, 2.837, 9.232], [7.683, 5.137, 8.894], [5.428, 9.046, 14.711], [4.848, 4.446, 7.615], [6.923, 8.059, 6.137], [3.56, 4.6, 5.362], [9.882, 6.765, 9.58], [4.829, 3.63, 11.86], [0.083, 6.417, 8.126], [1.501, 10.332, 9.599], [8.781, 2.547, 8.087], [6.488, 8.026, 10.736], [2.416, 5.127, 12.087], [1.903, 8.68, 12.056], [2.797, 9.844, 12.66], [0.452, 0.403, 5.959], [0.534, 3.622, 10.96], [10.4, 6.648, 6.516], [6.131, 1.59, 6.64], [0.498, 6.362, 10.704], [7.363, 7.126, 13.072], [1.228, 3.154, 5.565], [0.799, 5.061, 11.692], [7.602, 1.926, 7.199], [0.953, 1.858, 6.526], [8.969, 8.151, 9.548], [5.069, 4.354, 6.008], [8.723, 5.708, 9.971], [6.932, 9.346, 15.175], [6.756, 2.028, 11.238], [2.431, 1.623, 7.135], [10.278, 2.245, 7.58], [0.394, 2.087, 11.495], [8.136, 1.304, 10.889], [3.51, 1.493, 8.328], [5.62, 2.829, 5.688], [5.017, 1.381, 7.794], [6.067, 7.523, 12.236], [6.389, 3.627, 11.385], [8.871, 6.285, 6.03], [3.514, 6.061, 11.281], [0.932, 1.197, 10.257], [7.275, 6.494, 6.371], [7.273, 4.193, 12.593], [0.441, 8.156, 14.787], [2.263, 4.556, 7.626], [8.531, 4.134, 7.955], [7.913, 10.227, 10.694], [10.399, 9.663, 6.892], [6.222, 5.468, 5.616], [3.064, 0.186, 9.137], [0.727, 8.287, 13.176], [7.186, 9.444, 6.952], [4.77, 9.245, 19.316], [4.175, 10.25, 23.626], [2.433, 0.186, 18.38], [9.504, 7.812, 19.454], [9.412, 2.603, 21.624], [7.672, 7.81, 23.58], [7.677, 10.252, 23.628], [5.923, 3.851, 23.208], [5.51, 3.305, 19.614], [7.674, 1.192, 22.103], [3.577, 3.998, 19.513], [7.681, 1.354, 19.912], [4.173, 2.557, 23.575], [7.581, 3.126, 16.115], [4.178, 6.437, 22.102], [9.424, 0.073, 21.814], [5.966, 2.981, 15.034], [4.172, 5.0, 23.634], [0.439, 8.959, 18.858], [2.418, 2.597, 21.623], [0.678, 4.996, 23.638], [9.42, 7.851, 21.623], [5.926, 0.074, 21.811], [8.299, 4.866, 15.524], [9.274, 6.462, 17.968], [2.938, 7.336, 18.123], [2.498, 2.002, 19.211], [7.698, 6.65, 20.026], [1.696, 5.302, 17.262], [5.927, 9.102, 23.2], [5.92, 2.6, 21.62], [2.172, 3.29, 16.245], [7.673, 5.001, 23.638], [9.544, 2.121, 19.099], [9.036, 3.731, 17.78], [0.668, 2.554, 23.579], [9.422, 3.851, 23.213], [5.858, 7.551, 19.475], [5.926, 5.321, 21.818], [4.614, 1.439, 19.841], [7.674, 6.44, 22.108], [4.16, 6.516, 20.073], [4.806, 7.79, 15.563], [2.428, 9.099, 23.201], [0.678, 6.434, 22.106], [6.3, 0.113, 19.098], [1.101, 2.896, 18.12], [2.434, 7.846, 21.616], [7.667, 2.558, 23.581], [4.182, 7.807, 23.574], [9.426, 5.324, 21.826], [2.431, 5.69, 19.217], [4.174, 1.188, 22.101], [10.159, 5.312, 16.449], [0.703, 6.442, 19.98], [7.293, 4.11, 20.045], [0.648, 1.374, 20.049], [0.683, 7.805, 23.573], [6.499, 0.791, 17.256], [2.426, 5.319, 21.816], [9.425, 9.103, 23.206], [3.614, 2.435, 17.449], [3.444, 4.974, 15.347], [0.676, 10.246, 23.632], [7.643, 5.194, 18.493], [3.265, 6.812, 16.186], [6.356, 3.545, 17.776], [2.422, 0.071, 21.812], [0.673, 1.186, 22.105], [2.424, 3.85, 23.208], [6.043, 6.277, 18.004], [5.927, 7.849, 21.616], [8.362, 10.351, 16.11], [2.553, 8.961, 19.468], [10.403, 5.094, 13.001], [10.416, 2.103, 14.505], [1.355, 1.276, 15.739], [4.531, 4.003, 13.802], [10.111, 6.802, 15.14], [7.509, 8.998, 19.088], [8.659, 1.724, 15.247], [2.529, 0.683, 14.062], [0.399, 3.79, 15.423], [9.465, 0.716, 17.767], [5.351, 8.685, 13.126], [3.383, 2.472, 14.692], [4.427, 10.344, 14.996], [0.777, 10.423, 17.202], [4.862, 1.522, 16.087], [8.513, 5.563, 13.422], [10.243, 9.421, 15.582]]}, "structure_after_r2SCAN": {"cell_angstrom": [10.5, 10.5, 29.0], "elements": "O O O O O O Si O O O O Si O Si O O O O O O Si Si O O O Si O O Si Si O O Si O O O Si Si O O O Si O Si O Si O O O O O Si Si Si O O Si Si O Si O Si O Si O O O Si O O O Si O O O Hf O O O Hf Hf Hf O O O Hf Hf O O O O O O O O O O O Hf O O Hf O Hf O Hf O O Hf Hf O O Hf O O Hf Hf Hf O O O O O Hf Hf Hf O O O O O O Hf O O O Hf Hf O O Hf Hf O O In In O Mg O In O O O In O O O O O Mg In In O", "tags": "1000110101101101010001000110101111010011010010111001100011011011001000101211222212112122121222211111122121122121211221122221211112122112111222121111111111111111111", "positions_angstrom": [[2.332, 8.107, 15.284], [0.661, 9.747, 8.338], [6.392, 0.08, 6.073], [7.056, 6.276, 7.963], [9.509, 1.66, 11.864], [6.65, 4.275, 9.826], [3.548, 4.322, 8.584], [1.364, 1.949, 12.721], [1.014, 5.761, 5.715], [1.233, 9.317, 10.701], [4.997, 6.312, 12.063], [2.032, 4.522, 6.014], [3.02, 7.629, 11.256], [7.548, 8.92, 9.807], [0.21, 8.219, 6.22], [8.695, 1.95, 9.533], [8.786, 9.761, 7.062], [3.666, 5.482, 9.732], [6.623, 9.384, 8.487], [3.448, 2.837, 9.232], [7.683, 5.137, 8.894], [5.814, 9.2, 14.521], [4.848, 4.446, 7.615], [6.923, 8.059, 6.137], [3.56, 4.6, 5.362], [9.875, 6.781, 9.558], [4.824, 3.587, 11.707], [0.083, 6.417, 8.126], [1.504, 10.384, 9.548], [8.781, 2.547, 8.087], [6.586, 7.932, 10.658], [2.424, 5.266, 12.046], [2.115, 8.785, 11.931], [3.08, 9.908, 12.496], [0.452, 0.403, 5.959], [0.614, 3.7, 10.83], [10.4, 6.648, 6.516], [6.131, 1.59, 6.64], [0.489, 6.437, 10.693], [7.401, 7.099, 13.08], [1.228, 3.154, 5.565], [0.841, 5.114, 11.616], [7.602, 1.926, 7.199], [0.953, 1.858, 6.526], [8.998, 8.175, 9.491], [5.069, 4.354, 6.008], [8.71, 5.73, 9.978], [7.308, 9.596, 14.944], [6.888, 2.027, 11.344], [2.431, 1.623, 7.135], [10.278, 2.245, 7.58], [0.514, 2.158, 11.359], [8.239, 1.285, 10.906], [3.51, 1.493, 8.328], [5.62, 2.829, 5.688], [5.017, 1.381, 7.794], [6.16, 7.529, 12.172], [6.374, 3.577, 11.279], [8.871, 6.285, 6.03], [3.559, 6.115, 11.225], [0.939, 1.295, 10.074], [7.275, 6.494, 6.371], [7.096, 4.343, 12.545], [0.83, 8.252, 14.668], [2.263, 4.556, 7.626], [8.531, 4.134, 7.955], [7.954, 10.211, 10.71], [10.399, 9.663, 6.892], [6.222, 5.468, 5.616], [3.064, 0.186, 9.137], [1.004, 8.355, 13.064], [7.186, 9.444, 6.952], [5.402, 9.456, 19.045], [4.834, 10.455, 23.376], [3.055, 0.374, 18.081], [10.154, 7.978, 19.2], [10.071, 2.808, 21.374], [8.331, 8.015, 23.33], [8.336, 10.458, 23.379], [6.582, 4.056, 22.958], [6.11, 3.554, 19.439], [8.333, 1.397, 21.853], [4.16, 4.179, 19.268], [8.316, 1.547, 19.686], [4.832, 2.762, 23.326], [8.045, 3.158, 16.02], [4.837, 6.642, 21.852], [10.084, 0.278, 21.565], [6.449, 3.118, 14.928], [4.831, 5.205, 23.384], [1.072, 9.129, 18.572], [3.077, 2.802, 21.373], [1.337, 5.202, 23.388], [10.079, 8.056, 21.373], [6.586, 0.279, 21.561], [8.716, 4.949, 15.439], [9.913, 6.596, 17.772], [3.539, 7.501, 17.899], [3.118, 2.17, 18.958], [8.331, 6.873, 19.776], [2.237, 5.468, 17.059], [6.586, 9.307, 22.951], [6.579, 2.805, 21.37], [2.722, 3.453, 16.002], [8.332, 5.207, 23.388], [10.219, 2.288, 18.846], [9.606, 3.864, 17.565], [1.327, 2.76, 23.329], [10.081, 4.057, 22.963], [6.497, 7.762, 19.205], [6.585, 5.526, 21.568], [5.236, 1.655, 19.607], [8.334, 6.645, 21.858], [4.827, 6.685, 19.819], [5.266, 7.934, 15.391], [3.087, 9.304, 22.951], [1.337, 6.639, 21.856], [6.927, 0.337, 18.866], [1.657, 3.077, 17.929], [3.093, 8.051, 21.366], [8.326, 2.764, 23.331], [4.841, 8.013, 23.324], [10.085, 5.53, 21.576], [3.048, 5.87, 18.99], [4.833, 1.393, 21.851], [10.677, 5.392, 16.237], [1.334, 6.641, 19.749], [7.91, 4.355, 19.828], [1.305, 1.502, 19.811], [1.342, 8.01, 23.323], [7.082, 1.061, 17.028], [3.085, 5.524, 21.566], [10.084, 9.308, 22.956], [4.158, 2.615, 17.204], [3.954, 5.116, 15.159], [1.335, 10.451, 23.382], [8.245, 5.388, 18.244], [3.716, 6.951, 15.963], [6.884, 3.759, 17.628], [3.082, 0.276, 21.562], [1.332, 1.392, 21.856], [3.083, 4.056, 22.958], [6.688, 6.508, 17.738], [6.586, 8.055, 21.366], [8.838, 10.462, 15.907], [3.189, 9.164, 19.171], [10.416, 5.01, 12.91], [10.882, 2.239, 14.384], [1.866, 1.427, 15.515], [5.089, 4.2, 13.64], [10.508, 6.907, 15.005], [8.125, 9.217, 18.776], [9.13, 1.828, 15.05], [2.977, 0.904, 13.75], [0.951, 3.928, 15.193], [10.039, 0.894, 17.538], [5.6, 8.835, 12.95], [3.873, 2.63, 14.447], [4.782, 10.465, 14.81], [1.333, 10.568, 16.951], [5.327, 1.61, 15.85], [8.573, 5.548, 13.356], [10.679, 9.532, 15.458]]}, "run_times": ["melt and quench of 2 cells with the learned potential PET-MAD, 64 runs (163 atoms): 2,043 to 5,865 s each on 4 vCPUs (AMD EPYC, Intel Xeon).", "r²SCAN relaxation, 128 runs (163 atoms): 87 to 713 s each on 16 vCPUs (AMD EPYC, Intel Xeon).", "HSE06 single point, 4 runs (163 atoms): 634 to 851 s each on 16 vCPUs (AMD EPYC, Intel Xeon)."]}